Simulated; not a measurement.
{"formula": "AgAsTeO6", "space_group": "P-31c", "property": "elastic stiffness", "method": {"name": "r²SCAN, from the stresses under strains of about 1% with the atoms relaxed, at 0 K", "program": "dft", "known_error": "In our tests of r²SCAN on semiconductors and insulators without moments, the bulk modulus was typically 6% from the measured one (167 crystals), and the shear modulus 4%, mostly too high (57)."}, "notes": ["The constants are the independent ones, in Voigt's notation, with x along a and y in the plane of a and b.", "The first three moduli are a polycrystal's, as Hill's means of Reuss's and Voigt's bounds, and they give the sound speeds and the Debye temperature. The hydrostatic bulk modulus is a single crystal's, in the limit of zero pressure. The minimum conductivity is Cahill's estimate of what vibrations alone would carry in the same solid fully disordered, at high temperature, and isn't the crystal's.", "An elastically stable crystal can still have unstable vibrations.", "The values leave out spin–orbit coupling.", "The remaining notes are on the crystal's structure and ground state.", "r²SCAN puts Cu's and Ag's filled d levels too high, so such a compound's gap is typically 0.8 to 1.5 eV too narrow, and can close."], "caution": "Some of these results are doubtful; see the notes after them.", "structure": {"cell": {"a": 5.023, "c": 10.606}, "sites": [["Ag", "2b", 0, 0, 0], ["As", "2c", "1/3", "2/3", 0.25], ["Te", "2d", "2/3", "1/3", 0.25], ["O", "12i", 0.0135, 0.3848, 0.1504]], "relaxed_in": "r²SCAN", "starting_structure": "a calculated one from the Alexandria database"}, "values": {"bulk_modulus_GPa": 91.6, "shear_modulus_GPa": 32.9, "young_modulus_GPa": 88.1, "poisson_ratio": 0.34, "elastically_stable": true, "elastic_constants_GPa": {"C11": 256, "C12": 127, "C13": 45.2, "C33": 74.5, "C44": 12.8, "C15": 3.1}, "density_g_per_cm3": 5.82, "hydrostatic_bulk_modulus_GPa": 69.6, "bulk_modulus_bounds_GPa": [69.6, 114], "shear_modulus_bounds_GPa": [23.1, 42.7], "universal_anisotropy_index": 4.9, "bulk_over_shear_modulus": 2.79, "young_moduli_along_x_y_z_GPa": [184, 184, 63.9], "linear_compressibilities_along_x_y_z_per_TPa": [1.2, 1.2, 12.0], "longitudinal_sound_speed_km_per_s": 4.82, "transverse_sound_speed_km_per_s": 2.38, "mean_sound_speed_km_per_s": 2.67, "debye_temperature_K": 339, "minimum_lattice_thermal_conductivity_W_per_m_K": 0.97}, "ground_state": {"method": "r²SCAN", "program": "dft", "energy_above_hull_meV_per_atom": 0, "magnetic_order": "none"}, "notes_on_the_results": {"notes": ["The crystal is so anisotropic that its polycrystal's moduli are only a rough guide."]}, "run_times": {"this_property": ["r²SCAN relaxation in a fixed cell for the elastic constants, 2 runs (18 atoms, 256 k-points): 4 s (5 steps) and 5 s (6 steps) on one H100 GPU.", "r²SCAN relaxation in a fixed cell for the elastic constants, 2 runs (18 atoms, 256 k-points): 25 s (6 steps) and 29 s (5 steps) on 16 vCPUs (AMD EPYC).", "r²SCAN relaxation in a fixed cell for the elastic constants (18 atoms, 256 k-points, 2 steps): 20 s on 4 vCPUs (Intel Xeon 6975P-C).", "Together these used 16 vCPU-minutes and 9 s of an H100."]}}